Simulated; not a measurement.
{"formula": "K3Mg2NpS6", "space_group": "C2/m", "property": "relaxed structure and formation energy", "method": {"name": "r²SCAN", "program": "dft", "known_error": "On compounds of Pa to Cm in our tests, with or without rVV10, it missed over 50 measured formation enthalpies by 0.07 to 0.08 eV per atom and 147 volumes by 2.2% on average."}, "notes": ["A learned potential took the relaxation's first steps, and DFT finished it. No distortion of lower symmetry was looked for, except any that an order of spins or orbitals brings, so the crystal may be unstable against one.", "The values with spin–orbit coupling rest on a further run, with no atom moved and the spins started along c. All the others leave it out. With Pa to Cm we haven't tested the coupling's effect on the formation energy against measurement, and it can differ much between functionals and between programs.", "The hull is built from a list of measured and predicted phases of these elements, in the same method. Most of those were relaxed by a learned potential and then loosely by DFT, which in a few left the potential's cell as it was.", "In our tests the cohesive energies of Th to Cm missed by up to 1 eV per atom.", "A label such as K1 counts that element's sites, in the structure's order.", "The formation energy is relative to bcc K, hcp Mg, α-Np and orthorhombic S₈.", "Our list of phases has no other structure of this formula, so none was compared.", "A partly filled 5f shell has several states in r²SCAN, and a calculation can end in one that is up to 0.1 eV per atom above the lowest, with another gap and another ranking of the magnetic orders.", "The moments on neptunium are the spins alone, without the orbital moment, which opposes the spin and is usually as large or larger. The real moments on neptunium, and their order, may be quite different, or they may vanish.", "Neptunium has no stable isotope, so this crystal is radioactive.", "r²SCAN can choose the wrong magnetic order, or give one to a crystal that really has none."], "caution": "Some of these results are doubtful; see the notes after them.", "structure": {"cell": {"a": 6.712, "b": 11.691, "c": 7.617, "beta": 107.14}, "sites": [["K", "2a", 0, 0, 0], ["K", "4g", 0, 0.3305, 0], ["Mg", "4h", 0, 0.1667, 0.5], ["Np", "2d", 0, 0.5, 0.5], ["S", "4i", 0.2361, 0, 0.6958], ["S", "8j", 0.2299, 0.3345, 0.6946]], "relaxed_in": "r²SCAN", "before_relaxation": {"source": "a calculated one from the Alexandria database", "space_group": "C2/m", "cell": {"a": 6.753, "b": 11.703, "c": 7.659, "beta": 107.04}, "sites": [["K", "2a", 0, 0, 0], ["K", "4g", 0, 0.3305, 0], ["Mg", "4h", 0, 0.1662, 0.5], ["Np", "2d", 0, 0.5, 0.5], ["S", "4i", 0.2363, 0, 0.6949], ["S", "8j", 0.2293, 0.3355, 0.6939]]}}, "values": {"formation_energy_eV_per_atom": -1.596, "energy_above_hull_meV_per_atom": 47, "cohesive_energy_eV_per_atom": 3.93, "band_gap_eV": 0.9, "gap_is_direct": false, "least_direct_gap_eV": 0.98, "density_g_per_cm3": 3.46, "volume_Å3_per_atom": 23.8, "magnetic_order": "antiferromagnetic", "kind_of_order_is_decided_in_this_method": true, "net_moment_μB_per_formula_unit": 0.0, "formation_energy_with_spin_orbit_eV_per_atom": -1.604, "band_gap_with_spin_orbit_eV": 0.84, "dimensions_of_bonding": 3, "is_polar": false, "nearest_neighbours_Å": {"Np–S": 2.63, "Mg–S": 2.66, "K–S": 3.15}, "neighbours": {"K1": "6 S (4 at 3.16 and 2 at 3.17 Å) [KS₆ octahedron, angles 76 to 104°]", "K2": "6 S (4 at 3.15 and 2 at 3.16 Å) [KS₆ octahedron, angles 75 to 105°]", "Mg": "6 S (4 at 2.66 and 2 at 2.67 Å) [MgS₆ octahedron, angles 85 to 94°]", "Np": "6 S (2 at 2.63 and 4 at 2.64 Å) [NpS₆ octahedron, angles 86 to 94°]", "S1": "1 Np at 2.63 Å, 2 Mg at 2.67 Å and 3 K (2 at 3.16 and 1 at 3.17 Å)", "S2": "1 Np at 2.64 Å, 2 Mg at 2.66 Å and 3 K (2 at 3.15 and 1 at 3.16 Å)"}, "shortest_distances_of_other_pairs_Å": {"K–K": 3.85, "Mg–Mg": 3.88, "Mg–Np": 3.88}, "lowest_mixture_of_other_formulas": [{"formula": "K2NpS3", "space_group": "C2/m", "share_of_atoms": 0.5, "formation_energy_eV_per_atom": -1.793, "structure_is_from": "Alexandria"}, {"formula": "MgS", "space_group": "Fm-3m", "share_of_atoms": 0.292, "formation_energy_eV_per_atom": -1.677, "structure_is_from": "the Materials Project"}, {"formula": "K2S3", "space_group": "Cmc2_1", "share_of_atoms": 0.104, "formation_energy_eV_per_atom": -0.955, "structure_is_from": "the Materials Project"}, {"formula": "K2MgS2", "space_group": "Ibam", "share_of_atoms": 0.104, "formation_energy_eV_per_atom": -1.517, "structure_is_by_analogy": true}], "energy_above_that_mixture_meV_per_atom": 47}, "notes_on_the_results": {"notes": ["Through its 6 S, Mg shares edges with 3 Mg and 3 Np. Through its 6 S, Np shares edges with 6 Mg. That count leaves out K.", "In its magnetic order, a distortion strains the crystal by up to 0.5%, which is averaged out in the structure that is given.", "Its gap is called direct or indirect in the zone of the magnetic cell, which is twice as large as the crystal's primitive cell and folds its bands. r²SCAN puts the filled 5f levels of neptunium too high and the empty ones too low, so the real gap may be much wider than r²SCAN's."]}, "run_times": {"relaxation_and_ground_state": ["The learned potential PET-OMat, first guess at the structure, which DFT may not use (12 atoms): 8 s on 4 vCPUs (AMD EPYC).", "r²SCAN single point, 5 runs (12 atoms): from 14 s (80 k-points, light settings) to 95 s (80 k-points, spin-polarised, light settings) on 4 vCPUs (Intel Xeon), summing to 5.4 min.", "r²SCAN single point, 10 runs (spin-polarised): from 30 s (12 atoms, 96 k-points, light settings) to 6.3 min (24 atoms, 40 k-points, light settings) on 16 vCPUs (Intel Xeon), summing to 18 min.", "r²SCAN relaxation, 3 runs (spin-polarised): from 38 s (12 atoms, 80 k-points, 5 steps) to 10 min (24 atoms, 90 k-points, 6 steps) on 16 vCPUs, summing to 18 min.", "r²SCAN single point with band energies, 3 runs (24 atoms, spin-polarised): from 59 s (18 k-points, bands at 12 k-points) to 5.2 min (90 k-points, bands at 96 k-points) on 16 vCPUs (Intel Xeon), summing to 9.2 min.", "r²SCAN+SOC single point with band energies (24 atoms, 18 k-points, bands at 12 k-points): 6.5 min on 16 vCPUs (Intel Xeon).", "Together these used 14 vCPU-hours."]}}